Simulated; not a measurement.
{"title": "Selective deposition: Hf(NMe₂)₄ [tetrakis(dimethylamido)hafnium] on a layer of the inhibitor Et₂S₂ [diethyl disulfide] on bare W(110)", "layer": {"each_molecule_binds_by": "Et₂S₂ → 2 C₂H₅S*", "molecules_in_the_full_cell": 4, "molecules_per_nm2": 2.7, "note": "The layer is taken as given here, whether or not it would form and last at a process's temperature."}, "notation": "A star marks what is bound to the surface, and an inhibitor's group is written as its formula in square brackets.", "series": [{"series": "Selective deposition: Hf(NMe₂)₄ [tetrakis(dimethylamido)hafnium] on a layer of Et₂S₂ [diethyl disulfide] on each surface", "what_changes": "the surface"}, {"series": "Selective deposition: each precursor on a layer of Et₂S₂ [diethyl disulfide] on bare W(110)", "what_changes": "the precursor"}, {"series": "Selective deposition: Hf(NMe₂)₄ [tetrakis(dimethylamido)hafnium] on a layer of each inhibitor on bare W(110)", "what_changes": "the inhibitor"}], "method": {"slab": "The slab was cut from the bulk crystal, with 4 atomic layers. The lowest 2 are held at the bulk's places. Its pattern was then repeated in a wider cell. Learned potentials proposed the layer's packing. For this record DFT relaxed all but the 42 held atoms of the slab's 148 (W₈₄C₁₆H₄₀S₈), in a periodic cell of 12.94 by 12.94 Å at 118° (1.48 nm²) that is 32.5 Å high. Those atoms and that height are the full layer's.", "dft": "Plane-wave PAW DFT, with a cutoff of 510 eV (around which the plane waves fade out), a 2×2 mesh of k-points shifted from Γ by 0.5 and 0.5 of a step, Gaussian smearing of 0.2 eV and a dipole correction. Each gas is one molecule in a box, at the same cutoff. Structures were converged on r²SCAN+rVV10's own forces, to 0.05 eV/Å, or at worst 0.1, unless a doubt says otherwise, by our optimiser, in which a learned potential only chooses the next point. Each energy is then a single point with a search for lower electronic states, magnetic ones included. The values in optB88-vdW and rev-vdW-DF2 are such single points on r²SCAN+rVV10's structures, and not those methods' own minima or saddles.", "search": "The structures were proposed by the potential PET-MAD (PET-MAD-S 1.6, learned from r²SCAN without spin), with D3(BJ) added. For binding, the whole precursor was dropped on the layer from up to 32 starts, and the lowest were briefly annealed with the layer. A reaction's own start counts as bound too, unless the potential's way in to it has a hump that would hinder it. A lower start behind such a hump is noted, or listed as a reaction if it binds by over 1.8 eV. Each search's energies count from the lowest, in DFT, of a few forms of the layer alone, among them any lower one that it had itself made. These reactions were searched, unless a note says otherwise: the sort that is fastest on the clean face and up to two others, at the roomiest places that the layer leaves, and the likeliest of a few sorts of attack on the inhibitor. For each, the precursor was lowered into the layer from up to 32 starts, held with its bonds half made, and annealed. The lowest structures were climbed to saddles, or scanned along those bonds. Where the top was low, the precursor was also drawn back out by stages, to look for a higher point on its way in. DFT then converged the best path's top and its products, but didn't follow the path between them. A saddle has a negative curvature in DFT along the reacting bonds, and may have soft unstable motions besides. Where none was reached, the top is a structure that springs held, without the springs' energy, which can lie above or below the true saddle. Where the way in has a top too, the values are for the one whose free energy at 500 K is estimated to be higher, and each rate takes whichever is higher by its own method and temperature. A second learned potential also annealed some of the best structures, and its structure is used where DFT found that clearly lower. A lower pose or path, or another reaction altogether, may exist.", "warnings": "The optimiser's points go through the program's interface for dynamics, which can warn of a trajectory's energy whenever the search jumps to an unrelated structure. A real change of electronic state at a given structure shows against its single point, and is then listed as a doubt.", "states": "All of these are r²SCAN+rVV10's, unless a key names another method. An atom's number is its place in the cell, and a bonded neighbour is any atom within about 1.3 times the sum of the covalent radii, which at a saddle can be a mere contact. Energies count from the surface before the step, with any arriving gas far away. Atoms' moments are Hirshfeld's. The dipole is the whole cell's, and is positive where its positive end is on top. The room above a site is the mean distance to the inhibitors' nearest heavy atom from points 1.5, 3 and 4.5 Å above it, each counted up to 6 Å. Positions are those of the precursor and the atoms that hold it, with the vacuum along +z.", "rates": "Rates are by transition-state theory, from each named method's energies on r²SCAN+rVV10's structures, with a value for each temperature. The spread is the range of the methods' logarithms. rev-vdW-DF2 and optB88-vdW are close kin, so their agreement shows little. Gases are ideal, with their translation, rigid rotation, symmetry number and spin. Estimated vibrations come from a rule of ours, which turns a gas's rigid motions into soft vibrations and is fitted to calculated ones, so their prefactors are only typical ones. On 919 calculated states, most of them outside that fit, it misses the free energy's thermal part by 12% on average (about 13-fold in a rate at 280 °C), and by far more with bulky ligands, so it's shifted to match a like calculated state where there is one. For a bulky precursor that is bonded or reacting on an insulator's layer, that shift instead comes from fits of ours to how tightly its structure is held, made on about 4,000 calculated states. With each face left out in turn, they miss those states' thermal part by 5% on average (about threefold in a rate at 250 °C). They're less sure in the most crowded states, and at a top that is no saddle. On a conductor's layer the same fits are used, and are less sure, since they were made on insulators. They're corrected there by half of their mean miss on the clean face, for that precursor or else for others. Every site is taken to cover 0.2 nm², to match the calculated one, to ignore its neighbours and to trap each molecule that strikes it while it's empty. Desorption follows from that by detailed balance. “At once” marks a constant over kT/h, about 10¹³ s⁻¹, where this theory fails and no spread is given. A reaction's rate is how fast an unreacted site is converted for good, if that were its only reaction. A product can fall back until its by-product leaves, or until a further step uses it up, which is assumed to take a second. Only the time that a site spends unreacted is counted, so a rate can exceed that step's. An H atom that splits off an arriving molecule on a metal is assumed not to return. The rate includes the wait for a molecule, so it can't exceed the collisions, and methods that all reach that limit may still differ on the barrier. Tunnelling, other conformers and a weakly bound molecule's free gliding are left out, so the spread isn't the whole error. These are single steps on an ideal face, and not rates of growth."}, "known_errors": ["This method's transition states missed our check against measurements: r²SCAN+rVV10 put 18 of 19, mostly of small molecules on silicon and metals, lower against the gas than experiments do, and was off by 0.38 eV on average (76% of their mean size, or 3.7 decades in a rate at 250 °C), and rev-vdW-DF2 by 0.30 eV (59%). A second check judged r²SCAN+rVV10's mean errors by pass marks that we fixed beforehand. Its measurements are mostly of small molecules, and its desorptions mostly of weakly bound ones, near 200 K. The 55 free-energy barriers to desorption from metals were 22% off, mostly too high, which passes, but is no better than guessing one value for all (rev-vdW-DF2 was 30% off, mostly too low, and misses). Without Au and Ag r²SCAN+rVV10's error is 32%, which would miss. The 31 on bare oxides and graphite were 18% off, which passes (rev-vdW-DF2 was 29% off, and misses). The 20 prefactors of desorption were 1.5 decades off, mostly too high, which only just passes, but is no better than guessing one value for all. The 16 free-energy barriers to a first reaction on metals were 26% off, mostly too low, which misses (rev-vdW-DF2 was 26% off, mostly too low, and misses). The 14 free-energy barriers to a layer's decomposition on metals were 51% off, mostly too high, which misses, and is no better than guessing one value for all (rev-vdW-DF2 was 50% off, and misses). The worst was four times too high, in a perfect layer that left its fragments no free site, and 3 more layers gave no value. The 10 chances that a precursor reacts at a collision were 4.2 decades off, too high in 8, which misses, and is no better than guessing one value for all (rev-vdW-DF2 was 4.0 decades off, too high in 8, and misses). About half of those references are our estimates from the dose that saturates a face, whereas the calculation is for its best site. The 12 chances that H₂ or CH₄ reacts at a collision with a metal were 1.6 decades off, too high in 12, which passes (rev-vdW-DF2 was 1.0 decades off, too high in 10, and passes). The 43 full layers' densities were 27% off, which misses. On metals the outcome was right for 42 of 43 molecules that react on heating, and 18 of 27 that leave whole, which misses. Another 5 of its slowest cases hadn't ended. No rate was checked for a precursor of Mo, Ru or Hf, on a native oxide, or for any precursor on a layer.", "The layer is one packing in a small periodic cell, on an ideal slab, and a missing molecule repeats in every cell. A real layer has a range of gaps, and boundaries and dirt, and can spread aside to make room. A co-reactant can also change it, as by hydrolysing a silane's remaining ligands. So these numbers don't say whether a real film grows. No barrier in a layer has been checked against a measurement.", "Forty cases on layers were searched again, from another seed and with twice the effort. In r²SCAN+rVV10, 76 bound states moved by 0.06 eV on average (5% of the binding), and three were lower by 0.2 to 0.9 eV. 126 reactions' tops moved by 0.15 eV (13% of their mean distance from the gas's level): 12 were lower by 0.2 to 1.3 eV, and 14 higher by 0.2 to 1.0. So the fastest rate at 250 °C moved over a hundredfold on 17 of 75 faces. Both searches share their potentials and their rules for sites, and can miss the same path.", "Outside the rates, energies are electronic ones, extrapolated to no smearing, with no zero-point, thermal or entropy terms and no spin–orbit coupling. They hold for this slab and coverage, and the slab's size wasn't varied for this case.", "These are calculated steps on ideal slabs, and no forecast of whether or where a film grows, even where the methods agree. A rule that we built on such steps called 22 of 50 published cases of selective deposition rightly (44%), where always saying “no selectivity” gets 25."], "on_the_full_layer": {"the_layer_alone": {"room_above_the_roomiest_site_Å": 2.1, "work_function_eV": 2.73, "dipole_e_Å": 1.9}, "binding": {"value": {"quantity": "adsorption energy of the whole precursor, which is negative where it binds", "eV": {"r²SCAN+rVV10": -0.73, "optB88-vdW": -0.94, "rev-vdW-DF2": -0.62}, "agreement": "The slab's 3 methods with dispersion agree on the sign, and span 0.32 eV, or 44% of r²SCAN+rVV10's value."}, "held_by": "no bond or hydrogen bond, going by distances", "shortest_distances_Å": {"its Hf to an inhibitor's H": 3.33}, "height_of_its_Hf_above_the_undisturbed_layer's_highest_heavy_atom_Å": 3.1, "bader_charge_of_the_bound_molecule_e": 0.02}, "reactions": [{"sort": "scission of one of its C–H bonds", "equation": "Hf(NMe₂)₄ → C₈H₂₃HfN₄* + H*, by C–H scission", "outcome": "DFT converged a saddle, which in the learned potential leads from the whole precursor to the products.", "doubts": ["Some of these results are doubtful; see the notes after them."], "values": [{"quantity": "energy of the saddle, from the layer and the gas apart", "eV": {"r²SCAN+rVV10": 0.94, "optB88-vdW": 0.77, "rev-vdW-DF2": 1.07}, "agreement": "The slab's 3 methods with dispersion agree on the sign, and span 0.30 eV, or 32% of r²SCAN+rVV10's value."}, {"quantity": "barrier, from the bound precursor to the saddle", "eV": {"r²SCAN+rVV10": 1.66, "optB88-vdW": 1.71, "rev-vdW-DF2": 1.69}, "agreement": "The slab's 3 methods with dispersion span 0.05 eV, or 3% of r²SCAN+rVV10's value."}, {"quantity": "that top less the same reaction's on the clean face, each from its own reactants apart, in its own cell and at its own best site, which needn't be the same one", "eV": {"r²SCAN+rVV10": 4.56, "optB88-vdW": 3.69, "rev-vdW-DF2": 4.11}, "agreement": "The slab's 3 methods with dispersion agree on the sign, and span 0.87 eV, or 19% of r²SCAN+rVV10's value."}, {"quantity": "reaction energy with all the products on the surface, from the layer and the gas apart", "eV": {"r²SCAN+rVV10": 0.59, "optB88-vdW": 0.43, "rev-vdW-DF2": 0.72}, "agreement": "The slab's 3 methods with dispersion agree on the sign, and span 0.29 eV, or 49% of r²SCAN+rVV10's value."}], "states": [{"state": "the reaction's top", "energy_eV": 0.94, "lengths_Å": {"C150–H153": 1.82, "H153–W81": 1.89, "C150–W81": 3.09}, "height_of_its_Hf_above_the_undisturbed_layer's_highest_heavy_atom_Å": 1.3, "bonded_neighbours_Å": {"W81": "H153 1.89, 10 W at 2.68 to 3.18", "C150": "H155 1.08, H154 1.09, N151 1.35", "H153": "W81 1.89, W80 2.08"}, "bader_charges_e": {"W81": 0.21, "C150": 0.44, "H153": -0.33}, "work_function_eV": 2.37, "dipole_e_Å": 2.2}, {"state": "the products on the surface", "energy_eV": 0.59, "lengths_Å": {"C150–H153": 4.34, "H153–W81": 2.04, "C150–W81": 5.64}, "height_of_its_Hf_above_the_undisturbed_layer's_highest_heavy_atom_Å": 2.8, "bonded_neighbours_Å": {"W81": "H153 2.04, 10 W at 2.64 to 3.14", "C150": "H154 1.09, H155 1.09, N151 1.37, Hf149 2.45", "H153": "W80 1.90, W84 2.01, W81 2.04"}, "bader_charges_e": {"W81": 0.15, "C150": 0.2, "H153": -0.48}, "moments_muB": {"cell": 0.95, "W81": 0.0, "C150": 0.34, "H153": 0.0}, "work_function_eV": 2.7, "dipole_e_Å": 1.93}], "positions_Å": {"the reaction's top": "W80 -0.04 0.03 12.73; W81 -0.18 2.70 12.68; Hf149 -0.43 1.81 18.68; C150 0.44 2.21 15.67; N151 -0.32 2.60 16.72; C152 -0.82 3.96 16.65; H153 -0.29 1.52 14.16; H154 1.04 2.94 15.14; H155 0.88 1.22 15.73; H156 -0.02 4.69 16.71; H157 -1.51 4.16 17.48; H158 -1.35 4.13 15.70; C159 1.62 0.31 20.41; N160 0.74 0.25 19.26; C161 0.73 -1.10 18.72; H162 1.64 1.31 20.83; H163 1.28 -0.38 21.20; H164 2.65 0.01 20.15; H165 1.75 -1.44 18.49; H166 0.16 -1.17 17.80; H167 0.31 -1.82 19.44; C168 1.61 3.83 19.34; N169 0.31 3.35 19.76; C170 -0.21 4.08 20.89; H171 1.98 3.28 18.47; H172 2.36 3.72 20.14; H173 1.59 4.90 19.07; H174 -1.18 3.67 21.18; H175 0.46 4.02 21.76; H176 -0.34 5.15 20.65; C177 -2.65 0.40 20.32; N178 -2.26 1.55 19.54; C179 -3.30 2.55 19.52; H180 -1.87 -0.37 20.31; H181 -2.84 0.68 21.37; H182 -3.58 -0.06 19.94; H183 -2.97 3.46 19.01; H184 -4.21 2.20 19.01; H185 -3.59 2.84 20.54"}, "notes_on_the_results": {"doubts": ["Its product has a HfC₈H₂₃N₄ with no bond to the face or the layer. Whether that would stay wasn't calculated.", "The search moved inhibitors by up to 1.8 Å across the face, and the energies include that. No barrier to those moves was calculated, so the layer may block more than this shows."]}}, {"sort": "scission of its Hf–NMe₂ bond", "equation": "Hf(NMe₂)₄ → Hf(NMe₂)₃* + NMe₂*"}, {"sort": "an attack at the S that anchors the inhibitor, with a ligand going to the face's W", "equation": "[C₂H₅S]* + Hf(NMe₂)₄ → NMe₂* + [C₂H₅S]Hf(NMe₂)₃"}], "rates": {"celsius": [150, 250, 350], "gas_pressure_Pa": 10, "log10_collisions_with_a_site_per_second": [4.1, 4.1, 4.0], "the_whole_molecule": {"vibrations": "estimated", "entropy_of_adsorption_J_per_mol_K_at_250_C_and_1_bar": -215, "desorption": {"log10_rate_constant_per_second": {"r²SCAN+rVV10": [11.8, "at once", "at once"], "rev-vdW-DF2": ["at once", "at once", "at once"], "optB88-vdW": [9.2, 11.1, 12.4]}}, "log10_share_of_sites_taken_if_it_did_not_react": {"r²SCAN+rVV10": [-7.6, -9.1, -10.1], "rev-vdW-DF2": [-8.9, -10.1, -10.9], "optB88-vdW": [-5.1, -7.0, -8.3], "spread": [3.8, 3.1, 2.6]}}, "reactions": [{"equation": "Hf(NMe₂)₄ → C₈H₂₃HfN₄* + H*, by C–H scission", "note": "By r²SCAN+rVV10 at 150 °C its H could return within a second, so its rate holds only if that H is carried off.", "vibrations": "estimated", "over_its_transition_state_from_the_bound_molecule": {"log10_prefactor_per_second_at_250_C": 11.0, "arrhenius_activation_energy_eV_at_250_C": {"r²SCAN+rVV10": 1.47, "rev-vdW-DF2": 1.5, "optB88-vdW": 1.51}, "log10_rate_constant_per_second": {"r²SCAN+rVV10": [-6.5, -3.2, -0.9], "rev-vdW-DF2": [-6.9, -3.5, -1.1], "optB88-vdW": [-7.0, -3.6, -1.2], "spread": [0.5, 0.4, 0.3]}}, "log10_reverse_rate_constant_per_second": {"r²SCAN+rVV10": [7.6, 8.4, 9.0], "rev-vdW-DF2": [7.6, 8.4, 9.0], "optB88-vdW": [7.8, 8.6, 9.2], "spread": [0.2, 0.2, 0.2]}, "log10_chance_that_a_colliding_molecule_reacts_before_it_leaves": {"r²SCAN+rVV10": [-18.3, -16.4, -15.0], "rev-vdW-DF2": [-19.9, -17.7, -16.1], "optB88-vdW": [-16.2, -14.7, -13.6], "spread": [3.7, 3.0, 2.5]}, "log10_rate_per_site_per_second_if_it_were_the_only_reaction": {"r²SCAN+rVV10": [-14.1, -12.3, -11.0], "rev-vdW-DF2": [-15.7, -13.6, -12.1], "optB88-vdW": [-12.1, -10.6, -9.6], "spread": [3.6, 3.0, 2.5]}}, {"equation": "Hf(NMe₂)₄ → Hf(NMe₂)₃* + NMe₂*"}, {"equation": "[C₂H₅S]* + Hf(NMe₂)₄ → NMe₂* + [C₂H₅S]Hf(NMe₂)₃, where the inhibitor's group is in square brackets", "vibrations": "estimated", "over_its_transition_state_from_the_bound_molecule": {"log10_prefactor_per_second_at_250_C": 8.0, "log10_rate_constant_per_second": {"r²SCAN+rVV10": [-22.8, -16.9, -12.9], "rev-vdW-DF2": [-24.9, -18.7, -14.4], "optB88-vdW": [-24.2, -18.0, -13.9], "spread": [2.1, 1.8, 1.5]}}, "log10_rate_per_site_per_second_if_it_were_the_only_reaction": {"r²SCAN+rVV10": [-30.5, -26.0, -23.0], "rev-vdW-DF2": [-33.8, -28.8, -25.3], "optB88-vdW": [-29.3, -25.1, -22.2], "spread": [4.5, 3.7, 3.1]}}]}}, "on_the_layer_with_one_molecule_missing": {"the_layer_alone": {"room_above_the_roomiest_site_Å": 2.9, "work_function_eV": 2.89, "dipole_e_Å": 1.77}, "binding": {"value": {"quantity": "adsorption energy of the whole precursor, which is negative where it binds", "eV": {"r²SCAN+rVV10": -0.91, "optB88-vdW": -1.13, "rev-vdW-DF2": -0.79}, "agreement": "The slab's 3 methods with dispersion agree on the sign, and span 0.34 eV, or 37% of r²SCAN+rVV10's value."}, "held_by": "no bond or hydrogen bond, going by distances", "shortest_distances_Å": {"its H to the face's W": 2.95}, "height_of_its_Hf_above_the_undisturbed_layer's_highest_heavy_atom_Å": 2.0, "bader_charge_of_the_bound_molecule_e": -0.04}, "reactions": [{"sort": "scission of one of its C–H bonds", "equation": "Hf(NMe₂)₄ → C₈H₂₃HfN₄* + H*, by C–H scission", "outcome": "DFT converged a saddle. On the way in between the inhibitors, the potential found no hump that lay above both its own top of the reaction and a level 1.1 eV under the gas.", "doubts": ["Some of these results are doubtful; see the notes after them."], "values": [{"quantity": "energy of the saddle, from the layer and the gas apart", "eV": {"r²SCAN+rVV10": -0.29, "optB88-vdW": -0.36, "rev-vdW-DF2": -0.08}, "agreement": "The slab's 3 methods with dispersion agree on the sign, and span 0.28 eV, or 97% of r²SCAN+rVV10's value."}, {"quantity": "barrier, from the bound precursor to the saddle", "eV": {"r²SCAN+rVV10": 0.62, "optB88-vdW": 0.78, "rev-vdW-DF2": 0.7}, "agreement": "The slab's 3 methods with dispersion span 0.16 eV, or 26% of r²SCAN+rVV10's value."}, {"quantity": "that top less the same reaction's on the clean face, each from its own reactants apart, in its own cell and at its own best site, which needn't be the same one", "eV": {"r²SCAN+rVV10": 3.32, "optB88-vdW": 2.57, "rev-vdW-DF2": 2.96}, "agreement": "The slab's 3 methods with dispersion agree on the sign, and span 0.75 eV, or 23% of r²SCAN+rVV10's value."}, {"quantity": "reaction energy with all the products on the surface, from the layer and the gas apart", "eV": {"r²SCAN+rVV10": -1.53, "optB88-vdW": -1.37, "rev-vdW-DF2": -1.14}, "agreement": "The slab's 3 methods with dispersion agree on the sign, and span 0.39 eV, or 25% of r²SCAN+rVV10's value."}], "states": [{"state": "the reaction's top", "energy_eV": -0.29, "lengths_Å": {"C163–H169": 1.57, "H169–W78": 1.82, "C163–W78": 2.51}, "height_of_its_Hf_above_the_undisturbed_layer's_highest_heavy_atom_Å": 0.8, "bonded_neighbours_Å": {"W78": "H169 1.82, C163 2.51, 10 W at 2.68 to 3.22", "C163": "H167 1.09, H168 1.10, N162 1.42, W78 2.51", "H169": "W78 1.82, W77 2.09"}, "bader_charges_e": {"W78": 0.27, "C163": 0.2, "H169": -0.21}, "work_function_eV": 2.74, "dipole_e_Å": 1.89}, {"state": "the products on the surface", "energy_eV": -1.53, "lengths_Å": {"C163–H169": 3.07, "H169–W78": 1.98, "C163–W78": 2.42}, "height_of_its_Hf_above_the_undisturbed_layer's_highest_heavy_atom_Å": 0.6, "bonded_neighbours_Å": {"W78": "H169 1.98, H167 2.00, C163 2.42, 10 W at 2.64 to 3.22", "C163": "H168 1.10, H167 1.17, N162 1.44, W83 2.37, W78 2.42", "H169": "W77 1.91, W78 1.98, W82 2.03"}, "bader_charges_e": {"W78": 0.29, "C163": -0.03, "H169": -0.47}, "work_function_eV": 2.7, "dipole_e_Å": 1.92}], "positions_Å": {"the reaction's top": "W77 -2.88 4.37 12.69; W78 -3.05 7.06 12.74; Hf133 -1.84 6.22 17.97; C134 0.41 7.46 19.83; N135 -0.81 7.57 19.07; C136 -1.33 8.92 19.04; H137 1.20 8.10 19.40; H138 0.28 7.77 20.87; H139 0.77 6.43 19.82; H140 -1.58 9.29 20.05; H141 -2.25 8.98 18.44; H142 -0.61 9.63 18.61; C143 -1.07 4.03 19.67; N144 -0.85 4.46 18.30; C145 0.08 3.59 17.63; H146 -1.51 3.02 19.72; H147 -0.12 3.99 20.24; H148 -1.74 4.71 20.21; H149 -0.20 2.53 17.77; H150 1.10 3.70 18.04; H151 0.12 3.78 16.56; C152 -4.36 6.89 19.79; N153 -3.72 6.14 18.73; C154 -4.60 5.13 18.18; H155 -5.26 7.41 19.42; H156 -3.68 7.64 20.20; H157 -4.69 6.24 20.61; H158 -4.93 4.40 18.94; H159 -5.50 5.58 17.74; H160 -4.11 4.56 17.38; C161 -1.02 8.05 15.70; N162 -1.94 7.00 16.06; C163 -3.10 6.97 15.25; H164 -0.41 7.76 14.79; H165 -1.53 8.99 15.47; H166 -0.28 8.22 16.48; H167 -3.86 6.29 15.65; H168 -3.55 7.96 15.09; H169 -2.86 5.89 14.13"}, "notes_on_the_results": {"doubts": ["Its saddle wasn't followed down to the reactants and the products."]}}, {"sort": "scission of its Hf–NMe₂ bond", "equation": "Hf(NMe₂)₄ → Hf(NMe₂)₃* + NMe₂*", "outcome": "DFT converged a saddle.", "doubts": ["Some of these results are doubtful; see the notes after them."], "values": [{"quantity": "energy of the saddle, from the layer and the gas apart", "eV": {"r²SCAN+rVV10": -0.41, "optB88-vdW": -0.41, "rev-vdW-DF2": -0.09}, "agreement": "The slab's 3 methods with dispersion agree on the sign, and span 0.32 eV, or 78% of r²SCAN+rVV10's value."}, {"quantity": "barrier, from the bound precursor to the saddle", "eV": {"r²SCAN+rVV10": 0.51, "optB88-vdW": 0.73, "rev-vdW-DF2": 0.7}, "agreement": "The slab's 3 methods with dispersion span 0.22 eV, or 43% of r²SCAN+rVV10's value."}, {"quantity": "that top less the same reaction's on the clean face, each from its own reactants apart, in its own cell and at its own best site, which needn't be the same one", "eV": {"r²SCAN+rVV10": 3.18, "optB88-vdW": 2.56, "rev-vdW-DF2": 2.92}, "agreement": "The slab's 3 methods with dispersion agree on the sign, and span 0.62 eV, or 19% of r²SCAN+rVV10's value."}, {"quantity": "reaction energy with all the products on the surface, from the layer and the gas apart", "eV": {"r²SCAN+rVV10": -0.52, "optB88-vdW": -0.6, "rev-vdW-DF2": -0.25}, "agreement": "The slab's 3 methods with dispersion agree on the sign, and span 0.35 eV, or 67% of r²SCAN+rVV10's value."}], "states": [{"state": "the reaction's top", "energy_eV": -0.41, "lengths_Å": {"Hf133–N135": 3.92, "N135–W78": 2.06}, "height_of_its_Hf_above_the_undisturbed_layer's_highest_heavy_atom_Å": -1.3, "bonded_neighbours_Å": {"W78": "N135 2.06, 10 W at 2.68 to 3.19", "Hf133": "N162 1.99, N144 2.07, N153 2.08, S125 2.83, W83 3.23", "N135": "C134 1.44, C136 1.45, W78 2.06"}, "bader_charges_e": {"W78": 0.38, "Hf133": 2.25, "N135": -1.19}, "work_function_eV": 2.88, "dipole_e_Å": 1.77}, {"state": "the products on the surface", "energy_eV": -0.52, "lengths_Å": {"Hf133–N135": 4.1, "N135–W78": 2.15}, "height_of_its_Hf_above_the_undisturbed_layer's_highest_heavy_atom_Å": -1.3, "bonded_neighbours_Å": {"W78": "N135 2.15, 10 W at 2.67 to 3.18", "Hf133": "N162 2.00, N144 2.08, N153 2.08, S125 2.87, W83 3.18", "N135": "C136 1.46, C134 1.46, W78 2.15, W77 2.26"}, "bader_charges_e": {"W78": 0.27, "Hf133": 2.23, "N135": -1.2}, "work_function_eV": 3.0, "dipole_e_Å": 1.67}], "notes_on_the_results": {"doubts": ["Its saddle wasn't followed down to the reactants and the products.", "The search met a form of the layer that lies 0.17 eV below the one that it was given, and its energies count from that.", "The search moved inhibitors by up to 2.6 Å across the face, and the energies include that. No barrier to those moves was calculated, so the layer may block more than this shows."]}}, {"sort": "an attack at the S that anchors the inhibitor, with a ligand going to the face's W", "equation": "[C₂H₅S]* + Hf(NMe₂)₄ → NMe₂* + [C₂H₅S]Hf(NMe₂)₃", "outcome": "DFT converged a saddle. On the way in between the inhibitors, the potential found no hump that lay above both its own top of the reaction and a level 1.1 eV under the gas.", "doubts": ["Some of these results are doubtful; see the notes after them."], "values": [{"quantity": "energy of the saddle, from the layer and the gas apart", "eV": {"r²SCAN+rVV10": -0.22, "optB88-vdW": -0.16, "rev-vdW-DF2": 0.14}, "agreement": "The slab's 3 methods with dispersion disagree on the sign, and span 0.36 eV, or 164% of r²SCAN+rVV10's value."}, {"quantity": "barrier, from the bound precursor to the saddle", "eV": {"r²SCAN+rVV10": 0.7, "optB88-vdW": 0.97, "rev-vdW-DF2": 0.92}, "agreement": "The slab's 3 methods with dispersion span 0.27 eV, or 39% of r²SCAN+rVV10's value."}, {"quantity": "reaction energy with all the products on the surface, from the layer and the gas apart", "eV": {"r²SCAN+rVV10": -0.48, "optB88-vdW": -0.43, "rev-vdW-DF2": -0.12}, "agreement": "The slab's 3 methods with dispersion agree on the sign, and span 0.36 eV, or 75% of r²SCAN+rVV10's value."}, {"quantity": "reaction energy with its last product in the gas, from the layer and the gas apart", "eV": {"r²SCAN+rVV10": 1.09, "optB88-vdW": 0.94, "rev-vdW-DF2": 1.03}, "agreement": "The slab's 3 methods with dispersion agree on the sign, and span 0.15 eV, or 14% of r²SCAN+rVV10's value."}], "states": [{"state": "the reaction's top", "energy_eV": -0.22, "lengths_Å": {"Hf133–S103": 2.92, "Hf133–N135": 3.54, "N135–W67": 2.08}, "height_of_its_Hf_above_the_undisturbed_layer's_highest_heavy_atom_Å": -0.2, "bonded_neighbours_Å": {"W67": "N135 2.08, 10 W at 2.68 to 3.19", "S103": "C102 1.86, W68 2.50, W73 2.60, Hf133 2.92", "Hf133": "N153 2.01, N144 2.05, N162 2.06, H142 2.24, S87 2.79, S103 2.92", "N135": "C136 1.44, C134 1.45, W67 2.08"}, "bader_charges_e": {"W67": 0.38, "S103": -0.68, "Hf133": 2.36, "N135": -1.19}, "work_function_eV": 2.6, "dipole_e_Å": 2.01}, {"state": "the products on the surface", "energy_eV": -0.48, "lengths_Å": {"Hf133–S103": 2.94, "Hf133–N135": 4.01, "N135–W67": 2.17}, "height_of_its_Hf_above_the_undisturbed_layer's_highest_heavy_atom_Å": -0.1, "bonded_neighbours_Å": {"W67": "N135 2.17, 10 W at 2.68 to 3.19", "S103": "C102 1.86, W68 2.50, W73 2.62, Hf133 2.94", "Hf133": "N153 2.01, N144 2.05, N162 2.05, H142 2.27, S87 2.78, S103 2.94", "N135": "C136 1.45, C134 1.47, W67 2.17, W83 2.24"}, "bader_charges_e": {"W67": 0.3, "S103": -0.68, "Hf133": 2.35, "N135": -1.2}, "work_function_eV": 2.53, "dipole_e_Å": 2.07}, {"state": "the surface without what leaves", "energy_eV": 1.09, "lengths_Å": {"N135–W67": 2.15}, "bonded_neighbours_Å": {"W67": "N135 2.15, 10 W at 2.69 to 3.19", "N135": "C134 1.47, C136 1.47, W67 2.15, W83 2.27"}, "bader_charges_e": {"W67": 0.32, "N135": -1.18}, "work_function_eV": 2.96, "dipole_e_Å": 1.71}], "notes_on_the_results": {"doubts": ["Its saddle wasn't followed down to the reactants and the products."]}}], "rates": {"celsius": [150, 250, 350], "gas_pressure_Pa": 10, "log10_collisions_with_a_site_per_second": [4.1, 4.1, 4.0], "the_whole_molecule": {"vibrations": "estimated", "entropy_of_adsorption_J_per_mol_K_at_250_C_and_1_bar": -215, "desorption": {"log10_prefactor_per_second_at_250_C": 19.1, "arrhenius_activation_energy_eV_at_250_C": {"r²SCAN+rVV10": 0.8, "rev-vdW-DF2": 0.67, "optB88-vdW": 1.02}, "log10_rate_constant_per_second": {"r²SCAN+rVV10": [9.5, 11.4, 12.6], "rev-vdW-DF2": [11.1, 12.6, "at once"], "optB88-vdW": [6.9, 9.3, 10.8], "spread": [4.2, 3.3, null]}}, "log10_share_of_sites_taken_if_it_did_not_react": {"r²SCAN+rVV10": [-5.4, -7.3, -8.6], "rev-vdW-DF2": [-6.9, -8.5, -9.6], "optB88-vdW": [-2.8, -5.2, -6.8], "spread": [4.1, 3.3, 2.8]}}, "reactions": [{"equation": "Hf(NMe₂)₄ → C₈H₂₃HfN₄* + H*, by C–H scission", "note": "By r²SCAN+rVV10 at 250 °C its H could return within a second, so its rate holds only if that H is carried off.", "vibrations": "estimated", "over_its_transition_state_from_the_bound_molecule": {"log10_prefactor_per_second_at_250_C": 11.3, "arrhenius_activation_energy_eV_at_250_C": {"r²SCAN+rVV10": 0.43, "rev-vdW-DF2": 0.51, "optB88-vdW": 0.59}, "log10_rate_constant_per_second": {"r²SCAN+rVV10": [6.2, 7.2, 7.9], "rev-vdW-DF2": [5.2, 6.4, 7.2], "optB88-vdW": [4.4, 5.7, 6.6], "spread": [1.8, 1.5, 1.3]}}, "log10_reverse_rate_constant_per_second": {"r²SCAN+rVV10": [-1.5, 1.4, 3.4], "rev-vdW-DF2": [0.6, 3.1, 4.8], "optB88-vdW": [1.2, 3.6, 5.2], "spread": [2.7, 2.2, 1.8]}, "log10_chance_that_a_colliding_molecule_reacts_before_it_leaves": {"r²SCAN+rVV10": [-3.3, -4.2, -4.7], "rev-vdW-DF2": [-5.8, -6.2, -6.4], "optB88-vdW": [-2.6, -3.6, -4.2], "spread": [3.2, 2.6, 2.2]}, "log10_rate_per_site_per_second_if_it_were_the_only_reaction": {"r²SCAN+rVV10": [0.8, -0.1, -0.7], "rev-vdW-DF2": [-1.7, -2.1, -2.4], "optB88-vdW": [1.6, 0.5, -0.2], "spread": [3.3, 2.6, 2.2]}}, {"equation": "Hf(NMe₂)₄ → Hf(NMe₂)₃* + NMe₂*", "note": "By r²SCAN+rVV10 at 150 °C its product mostly falls back, so its rate rests on the assumed further step, and would be higher if that is quicker, as when its parts move apart on the metal or one of them desorbs.", "vibrations": "estimated", "over_its_transition_state_from_the_bound_molecule": {"log10_prefactor_per_second_at_250_C": 8.1, "log10_rate_constant_per_second": {"r²SCAN+rVV10": [3.3, 4.2, 4.8], "rev-vdW-DF2": [1.0, 2.3, 3.3], "optB88-vdW": [0.7, 2.1, 3.1], "spread": [2.6, 2.1, 1.7]}}, "log10_rate_per_site_per_second_if_it_were_the_only_reaction": {"r²SCAN+rVV10": [-13.4, -14.7, -15.6], "rev-vdW-DF2": [-16.6, -17.3, -17.7], "optB88-vdW": [-12.4, -13.9, -14.9], "spread": [4.2, 3.4, 2.8]}}, {"equation": "[C₂H₅S]* + Hf(NMe₂)₄ → NMe₂* + [C₂H₅S]Hf(NMe₂)₃, where the inhibitor's group is in square brackets", "vibrations": "estimated", "over_its_transition_state_from_the_bound_molecule": {"log10_prefactor_per_second_at_250_C": 8.5, "log10_rate_constant_per_second": {"r²SCAN+rVV10": [1.4, 2.8, 3.7], "rev-vdW-DF2": [-1.3, 0.6, 1.9], "optB88-vdW": [-1.8, 0.1, 1.5], "spread": [3.2, 2.7, 2.2]}}, "log10_rate_per_site_per_second_if_it_were_the_only_reaction": {"r²SCAN+rVV10": [-9.6, -7.2, -5.6], "rev-vdW-DF2": [-9.0, -8.0, -7.7], "optB88-vdW": [-7.8, -5.8, -5.3], "spread": [1.8, 2.2, 2.4]}}]}}, "run_times": ["annealing of the layer with the learned potential PET-MAD and D3(BJ), 2 runs (132 to 148 atoms): 261 to 695 s each on 16 vCPUs (AMD EPYC, Intel Xeon).", "search for the precursor's poses on the layer with the learned potential PET-MAD and D3(BJ), 2 runs (169 to 185 atoms): 1,016 to 1,267 s each on 16 vCPUs (AMD EPYC, Intel Xeon).", "search for the precursor's reaction in the layer with the learned potential PET-MAD and D3(BJ), 6 runs (169 to 185 atoms): 2,019 to 5,156 s each on 16 vCPUs (AMD EPYC, Intel Xeon).", "r²SCAN+rVV10 relaxation of a molecule in the DFT code, with the learned potential PET-MAD choosing the steps, 3 runs (36 to 37 atoms): 114 to 169 s each on 16 vCPUs (AMD EPYC, Intel Xeon).", "r²SCAN+rVV10 single point of a molecule in the DFT code, with a search for lower electronic states, 3 runs (36 to 37 atoms): 47 to 75 s each on 16 vCPUs (AMD EPYC).", "r²SCAN+rVV10 relaxation, with the learned potential PET-MAD choosing the steps, 27 runs (132 to 185 atoms): 69 to 2,407 s each on 16 vCPUs (AMD EPYC, Intel Xeon).", "anneals by molecular dynamics, and relaxations with a learned potential, and not DFT, 12 runs (169 to 185 atoms): 112 to 303 s each on one shared H100.", "r²SCAN+rVV10 single point, with a search for lower electronic states, 20 runs (132 to 185 atoms): 1,071 to 5,008 s each on 16 vCPUs (AMD EPYC, Intel Xeon).", "r²SCAN+rVV10 search for a saddle in the DFT code, with the learned potential PET-MAD choosing the steps, 11 runs (169 to 185 atoms): 557 to 3,932 s each on 16 vCPUs (AMD EPYC, Intel Xeon).", "r²SCAN+rVV10 relaxation, with the learned potential PET-MAD choosing the steps (185 atoms): 1,821 s on 32 vCPUs (Intel Xeon).", "r²SCAN+rVV10 single point, with a search for lower electronic states (185 atoms): 1,633 s on 32 vCPUs (Intel Xeon).", "r²SCAN+rVV10 held relaxation, with the learned potential PET-MAD choosing the steps, 2 runs (185 atoms): 238 to 758 s each on 16 vCPUs (AMD EPYC, Intel Xeon).", "rev-vdW-DF2 single point, with a search for lower electronic states, 19 runs (132 to 185 atoms): 633 to 2,546 s each on 16 vCPUs (AMD EPYC, Intel Xeon).", "optB88-vdW single point, with a search for lower electronic states, 19 runs (132 to 185 atoms): 539 to 5,393 s each on 16 vCPUs (AMD EPYC, Intel Xeon).", "rev-vdW-DF2 single point of a molecule in the DFT code, with a search for lower electronic states, 3 runs (36 to 37 atoms): 23 to 90 s each on 16 vCPUs (AMD EPYC, Intel Xeon).", "optB88-vdW single point of a molecule in the DFT code, with a search for lower electronic states, 3 runs (36 to 37 atoms): 24 to 113 s each on 16 vCPUs (AMD EPYC, Intel Xeon).", "rev-vdW-DF2 single point, with a search for lower electronic states (185 atoms): 981 s on 32 vCPUs (Intel Xeon).", "optB88-vdW single point, with a search for lower electronic states (185 atoms): 415 s on 32 vCPUs (AMD EPYC)."]}